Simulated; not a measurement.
{"formula": "Sc2GeTe4", "space_group": "C2/m", "property": "electronic permittivity and Born charges", "method": {"name": "HSE06 perturbation theory, with the ions held, on the structure from r²SCAN+rVV10", "program": "dft", "known_error": "In our tests of HSE06 on 19 crystals without moments, the electronic permittivity was typically 2% from the measured one, and at worst 35% too low."}, "notes": ["Those differ slightly, which adds to the error of any difference between the runs, and can by itself fail a check.", "The structure's stability wasn't tested in HSE06.", "The values leave out spin–orbit coupling.", "The remaining notes are on the crystal's structure and ground state.", "With spin–orbit coupling a gap in r²SCAN+rVV10 is usually too narrow, so it needn't be nearer the real one than the gap without."], "caution": "Some of these results are doubtful; see the notes after them.", "structure": {"cell": {"a": 15.418, "b": 4.139, "c": 7.21, "beta": 116.27}, "sites": [["Sc", "4i", 0.2596, 0, 0.2782], ["Ge", "2a", 0, 0, 0], ["Te", "4i", 0.1211, 0, 0.4554], ["Te", "4i", 0.3653, 0, 0.0242]], "relaxed_in": "r²SCAN+rVV10", "starting_structure": "a calculated one from the Alexandria database"}, "values": {"electronic_permittivity": null, "refractive_index": null, "principal_refractive_indices": null, "birefringence": null, "reflectance_below_the_gap": null, "electronic_polarisability_Å3_per_formula_unit": null, "electronic_permittivity_tensor": null, "born_charges_e": null}, "ground_state": {"method": "r²SCAN+rVV10", "program": "dft", "energy_above_hull_meV_per_atom": 52, "magnetic_order": "none"}, "notes_on_the_results": {"notes": ["The numbers that follow are only as calculated, and are too unsure to count as results. The response to a field didn't converge with the k-points of our usual mesh, and no finer one was run.", "Electronic permittivity ε∞, with the ions held: 12.71 along b, and from 11.08 to 12.86 in the plane of a and c, with a mean of 12.21. Well below the gap and above the vibrations, the mean gives a refractive index of 3.495, and the birefringence is 0.258.", "Born charges in e, as means over directions: Sc +3.81 (principal values +3.19, +4.04 and +4.20), Ge +5.04 (principal values +3.23, +5.11 and +6.78), Te1 −2.66 (principal values −4.11, −2.41 and −1.46), Te2 −3.67 (principal values −4.43, −4.34 and −2.23).", "Where the gap without exact exchange is narrow or closed, as it is here, HSE06's electronic permittivity can be far off.", "The remaining notes are on the crystal's structure and ground state.", "In r²SCAN+rVV10, a gap as narrow as this crystal's is often half the real one, or less."]}, "run_times": {"this_property": ["HSE06 single point (7 atoms, 48 k-points): 22 s on 16 vCPUs (AMD EPYC).", "HSE06 DFPT permittivity and Born charges with their ground state (7 atoms, 48 k-points): 12 min on 32 vCPUs (AMD EPYC).", "r²SCAN DFPT permittivity and Born charges with their ground state (7 atoms, 48 k-points): 57 s on 16 vCPUs (AMD EPYC).", "r²SCAN DFPT permittivity and Born charges with their ground state (7 atoms, 135 k-points, 525-point k-mesh for the density and further k-points of its own for the field's response): 71 s on 16 vCPUs (AMD EPYC).", "Together these used 7.3 vCPU-hours."]}}